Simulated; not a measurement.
{"subject": "2H-MoSe₂ with Si on 2.08% of the Se sites (6.7×10²⁰ cm⁻³)", "series": ["Dopants on 2.08% of the Se sites of 2H-MoSe₂ (6.7×10²⁰ cm⁻³)", "Si on Se in 2H-MoSe₂"], "host": {"name": "2H-MoSe₂", "space_group": "P6_3/mmc", "conventional_vectors_ang": {"a": [3.305, 0.0, 0.0], "b": [-1.653, 2.863, 0.0], "c": [0.0, 0.0, 13.093]}, "about": "Its lattice was relaxed beforehand in our DFT code, with r²SCAN+rVV10. It's the bulk layered crystal, and not a monolayer. Where the cell has several layers, only one holds a dopant.", "conduction_edge_at": "0.54 of the way from Γ to K", "valence_edge_at": "Γ"}, "cell": {"about": "One neutral dopant in a periodic cell with the undoped lattice, so the dopants form an ordered array, all of them substitutional, with no pairs, clusters or compensating defects. It doesn't show whether so much can be dissolved, or how much of it would be active in a real sample. In particular, one neutral dopant can't form a negative DX centre by taking another's electron.", "formula": "Mo24Se47Si", "nearest_dopants_apart_ang": 11.4, "vectors_ang": [[9.916, -5.725, 0.0], [0.0, -11.45, 0.0], [0.0, 0.0, -13.093]]}, "structure": {"method": "r²SCAN+rVV10 in VASP 6.6.1 (our patched build), on a k-mesh of 3×3×3, through Γ, with our own optimiser. PBEsol first relaxed 6 starts with no symmetry in a cell of 72 atoms: the dopant on its site, with its neighbours moved out or in, with a bond broken in either of two ways, and shaken. r²SCAN+rVV10 then relaxed the lowest few there, each with the symmetry that it nearly had, and the best once more with no symmetry and a bond stretched. A form with less symmetry is taken only if it's lower by about 0.03 eV. In r²SCAN+rVV10, a dopant whose valence differs from the replaced atom's began with a moment, and unless one is given lost it, or was lower without it. A hybrid's own relaxation, which wasn't run, might trap a carrier that this leaves free.", "site": "Se site, beside 3 Mo", "point_group": "3m", "keeps_the_site's_symmetry": true, "dopant's_move_ang": 0.43, "bonds_ang": ["Mo 2.391", "Mo 2.391", "Mo 2.391", "Se 2.775"], "the_replaced_atom's_bonds_ang": ["Mo 2.530", "Mo 2.530", "Mo 2.530"], "atoms_near_the_dopant_ang": ["Si 0.000 0.000 0.000", "Mo 1.770 -1.022 1.241", "Mo -1.770 -1.022 1.241", "Mo 0.000 2.043 1.241", "Se 0.000 0.000 2.775", "Se 1.658 -2.878 -0.448", "Se 1.664 2.875 -0.448", "Se 3.322 0.003 -0.448", "Se -3.322 0.003 -0.448", "Se -1.658 -2.878 -0.448", "Se -1.664 2.875 -0.448", "Mo 3.299 1.904 1.224", "Mo -3.299 1.905 1.224", "Mo 0.000 -3.809 1.224", "Se 1.644 -0.949 -3.640", "Se -1.644 -0.949 -3.640", "Se 0.000 1.899 -3.640"]}, "lattice_strain": {"method": "r²SCAN+rVV10 in VASP 6.6.1 (our patched build): the doped cell's stress, less the undoped cell's and corrected for the plane waves' cutoff and the forces left on its atoms, over the host's stiffness. This is the strain that would free the cell, to first order, averaged over the dopant's orientations. It includes the free carriers' own effect. The bands below are at the undoped lattice, and the gap's further change is the undoped host's under this strain, in r²SCAN+rVV10.", "known_error": "Against measured lattices, for 17 dopants in Si, Ge, diamond, GaAs, GaSb and two oxides, the median error in the strain over the dopants' density was 0.25 Å³, or 9%, with every sign right, which passed our check. In those oxides, Nb's in SrTiO₃ was 1% too large, and Sn's in In₂O₃ 37% too small. It has no layered host.", "mean_linear_strain_percent": 0.016, "by_axis_percent": {"across c": 0.267, "along c": -0.487}, "linear_strain_over_the_dopants'_density_ang3": 0.24, "gap's_further_change_eV": -0.029}, "bands": {"method": "Each method is a self-consistent run in VASP 6.6.1 (our patched build) on the structure above, with a Gaussian smearing of 0.08 eV and no spin–orbit coupling. Our own script unfolds its orbitals by projecting them on the host's Bloch states. A doped cell's band edge is where most of the weight of the host's edge state has gone, so the dopant's own states may lie in the gap beyond it. Where the dopant splits degenerate states, an edge or valley is the mean of those that fold onto one k-point of the cell. Changes are from the same cell with no dopant, and an edge's own shift is against the mean potential at the cores of the host's atoms beyond the dopant's neighbours. A share on an atom is that of the weight within all the atoms' spheres. Carriers count as free where over half of their orbital (or 35%, if that gives a whole number of them) lies on the host's few states nearest the edge, or nearly all on its nearest dozen, and the edge itself holds some. Two filled orbitals that share one such state evenly count as one. The plane waves reach 330 eV, with the PAW files Mo_sv, Se_GW and Si_GW. Levels are from the doped cell's valence edge, and their ranges are over the k-points that were run. The dopant's own are the states with over a quarter of their weight on it, within the energies that were looked at.", "known_error": "Which of a dopant's carriers are bound, and its own levels, weren't checked against measurements, and one dopant in a cell can't be a mixture of charge states. Mo on 6.25% of In₂O₃'s In sites has no free electrons here in HSE06, though measured Mo-doped films have 2 to 5×10²⁰ cm⁻³. In our tests on F in ZnO and Al in Si, a cutoff of 620 eV with finer grids moved the meta-GGAs' change of gap, Fermi level and mass by at most 1%. For Al in 54 atoms of Si, a finer k-mesh moved HSE06's by 3%, 1% and under 1%. The array's shape matters. For 147 dopants in two shapes of cell, scaled to one concentration, r²SCAN's change of gap differed by a median of 0.012 eV (28% of it), and for one in ten by over 0.04 eV, or more than its own size.", "HSE06, a screened hybrid": {"k_mesh": "2×2×2, shifted off Γ", "spin": "It was run without spin.", "outcome": "It gives no free carriers.", "undoped_gap_eV": 1.388, "gap_change_eV": 0.066, "conduction_edge": {"shift_eV": 0.018, "weight_kept_percent": 95, "on_the_dopant_percent": 0.2, "split_between": [{"shift_eV": -0.048, "weight_percent": 37}, {"shift_eV": 0.042, "weight_percent": 48}]}, "valence_edge": {"shift_eV": -0.049, "weight_kept_percent": 91, "on_the_dopant_percent": 0.7}, "gap_between_the_cell's_filled_and_empty_bands_at_the_k_points_run_eV": 1.109, "next_valleys": [{"band": "conduction", "at": "0.25 of the way from K to H", "from_the_edge_when_undoped_eV": 0.17, "change_eV": -0.019}, {"band": "valence", "at": "K", "from_the_edge_when_undoped_eV": 0.272, "change_eV": -0.094}], "valence_band_at_the_level_that_one_hole_for_each_dopant_would_reach": {"slope_over_the_undoped_band's": 0.82, "at_each_pair_of_k_points": [0.86, 0.82, 0.82, 0.82], "with_only_the_seven_nearest_put_down_to_the_array": 0.77, "with_the_array's_own_slowing": 0.75, "weight_kept_percent": 81, "on_the_dopant_percent": 0.8, "mostly_in_its_shell": "p", "on_the_replaced_atom_when_undoped_percent": 0.5}, "impurity_bands_in_the_gap": [{"mean_eV": 1.13, "range_eV": [1.11, 1.27], "filled_percent": 0, "on_the_dopant_percent": 23, "on_its_neighbours_percent": 26, "can_hold_electrons": 2}], "energies_looked_at_eV": [-1.2, 2.5], "notes": ["The cell's own gap is narrower than that between these edges, since other states lie between them."]}, "r²SCAN, a meta-GGA": {"k_mesh": "5×5×5, through Γ", "spin": "It was run without spin.", "outcome": "It gives no free carriers.", "undoped_gap_eV": 0.998, "gap_change_eV": 0.069, "conduction_edge": {"shift_eV": 0.016, "weight_kept_percent": 95, "on_the_dopant_percent": 0.1, "split_between": [{"shift_eV": -0.049, "weight_percent": 35}, {"shift_eV": 0.038, "weight_percent": 50}]}, "valence_edge": {"shift_eV": -0.053, "weight_kept_percent": 89, "on_the_dopant_percent": 1.1, "split_between": [{"shift_eV": -0.053, "weight_percent": 89}, {"shift_eV": 0.827, "weight_percent": 9}]}, "gap_between_the_cell's_filled_and_empty_bands_at_the_k_points_run_eV": 0.686, "next_valleys": [{"band": "conduction", "at": "0.25 of the way from K to H", "from_the_edge_when_undoped_eV": 0.179, "change_eV": -0.018}, {"band": "valence", "at": "K", "from_the_edge_when_undoped_eV": 0.323, "change_eV": -0.11}], "valence_band_at_the_level_that_one_hole_for_each_dopant_would_reach": {"slope_over_the_undoped_band's": 0.81, "at_each_pair_of_k_points": [0.83, 0.81, 0.81, 0.81], "with_only_the_seven_nearest_put_down_to_the_array": 0.76, "with_the_array's_own_slowing": 0.73, "weight_kept_percent": 79, "on_the_dopant_percent": 1.0, "mostly_in_its_shell": "p", "on_the_replaced_atom_when_undoped_percent": 0.5}, "impurity_bands_in_the_gap": [{"mean_eV": 0.75, "range_eV": [0.69, 0.88], "filled_percent": 0, "on_the_dopant_percent": 22, "on_its_neighbours_percent": 26, "can_hold_electrons": 2}], "energies_looked_at_eV": [-1.2, 2.0], "notes": ["The cell's own gap is narrower than that between these edges, since other states lie between them."]}, "TASK, a meta-GGA made for band gaps": {"k_mesh": "5×5×5, through Γ", "spin": "It was run without spin.", "outcome": "It gives no free carriers.", "undoped_gap_eV": 1.223, "gap_change_eV": 0.064, "conduction_edge": {"shift_eV": 0.012, "weight_kept_percent": 94, "on_the_dopant_percent": 0.2, "split_between": [{"shift_eV": -0.067, "weight_percent": 31}, {"shift_eV": 0.036, "weight_percent": 55}, {"shift_eV": 0.149, "weight_percent": 8}]}, "valence_edge": {"shift_eV": -0.052, "weight_kept_percent": 90, "on_the_dopant_percent": 0.9, "split_between": [{"shift_eV": -0.052, "weight_percent": 90}, {"shift_eV": 0.965, "weight_percent": 8}]}, "gap_between_the_cell's_filled_and_empty_bands_at_the_k_points_run_eV": 0.833, "next_valleys": [{"band": "conduction", "at": "0.25 of the way from K to H", "from_the_edge_when_undoped_eV": 0.032, "change_eV": -0.012}, {"band": "valence", "at": "K", "from_the_edge_when_undoped_eV": 0.33, "change_eV": -0.113}], "valence_band_at_the_level_that_one_hole_for_each_dopant_would_reach": {"slope_over_the_undoped_band's": 0.81, "at_each_pair_of_k_points": [0.83, 0.81, 0.81, 0.81], "with_only_the_seven_nearest_put_down_to_the_array": 0.76, "with_the_array's_own_slowing": 0.73, "weight_kept_percent": 77, "on_the_dopant_percent": 1.0, "mostly_in_its_shell": "p", "on_the_replaced_atom_when_undoped_percent": 0.5}, "impurity_bands_in_the_gap": [{"mean_eV": 0.89, "range_eV": [0.83, 1.02], "filled_percent": 0, "on_the_dopant_percent": 23, "on_its_neighbours_percent": 28, "can_hold_electrons": 2}], "energies_looked_at_eV": [-1.2, 2.2], "notes": ["The cell's own gap is narrower than that between these edges, since other states lie between them."]}, "LAK, a meta-GGA made for gaps and bonding": {"k_mesh": "5×5×5, through Γ", "spin": "It was run without spin.", "outcome": "It gives no free carriers.", "undoped_gap_eV": 1.062, "gap_change_eV": 0.069, "conduction_edge": {"shift_eV": 0.017, "weight_kept_percent": 95, "on_the_dopant_percent": 0.1, "split_between": [{"shift_eV": -0.046, "weight_percent": 36}, {"shift_eV": 0.039, "weight_percent": 50}]}, "valence_edge": {"shift_eV": -0.053, "weight_kept_percent": 89, "on_the_dopant_percent": 1.1, "split_between": [{"shift_eV": -0.053, "weight_percent": 89}, {"shift_eV": 0.872, "weight_percent": 9}]}, "gap_between_the_cell's_filled_and_empty_bands_at_the_k_points_run_eV": 0.737, "next_valleys": [{"band": "conduction", "at": "0.25 of the way from K to H", "from_the_edge_when_undoped_eV": 0.172, "change_eV": -0.017}, {"band": "valence", "at": "K", "from_the_edge_when_undoped_eV": 0.315, "change_eV": -0.109}], "valence_band_at_the_level_that_one_hole_for_each_dopant_would_reach": {"slope_over_the_undoped_band's": 0.82, "at_each_pair_of_k_points": [0.85, 0.82, 0.82, 0.82], "with_only_the_seven_nearest_put_down_to_the_array": 0.77, "with_the_array's_own_slowing": 0.75, "weight_kept_percent": 80, "on_the_dopant_percent": 0.9, "mostly_in_its_shell": "p", "on_the_replaced_atom_when_undoped_percent": 0.5}, "impurity_bands_in_the_gap": [{"mean_eV": 0.8, "range_eV": [0.74, 0.92], "filled_percent": 0, "on_the_dopant_percent": 22, "on_its_neighbours_percent": 26, "can_hold_electrons": 2}], "energies_looked_at_eV": [-1.2, 2.1], "notes": ["The cell's own gap is narrower than that between these edges, since other states lie between them."]}, "agreement": "The methods agree on the number of free carriers. At the undoped lattice the gap widens in HSE06, r²SCAN, TASK and LAK."}, "run_times": ["PBEsol relaxation of a doped cell in VASP, 6 runs (72 atoms): 700 to 1,593 s each on 8 vCPUs (AMD EPYC, Intel Xeon).", "r²SCAN+rVV10 relaxation of a doped cell in VASP, 2 runs (72 atoms): 1,870 to 2,543 s each on 32 vCPUs (AMD EPYC).", "r²SCAN bands of the doped cell in VASP (72 atoms): 1,481 s on 32 vCPUs (Intel Xeon).", "r²SCAN+rVV10 stress of the doped cell in VASP (72 atoms): 1,450 s on 32 vCPUs (AMD EPYC).", "r²SCAN+rVV10 stress of the undoped cell in VASP (72 atoms): 1,333 s on 32 vCPUs (AMD EPYC).", "r²SCAN bands of the undoped cell in VASP (72 atoms): 838 s on 32 vCPUs (AMD EPYC).", "TASK bands of the doped cell in VASP (72 atoms): 1,566 s on 32 vCPUs (AMD EPYC).", "TASK bands of the undoped cell in VASP (72 atoms): 1,360 s on 32 vCPUs (AMD EPYC).", "LAK bands of the doped cell in VASP (72 atoms): 1,895 s on 32 vCPUs (Intel Xeon).", "LAK bands of the undoped cell in VASP (72 atoms): 1,387 s on 32 vCPUs (AMD EPYC).", "HSE06 bands of the doped cell in VASP (72 atoms): 5,849 s on 32 vCPUs (AMD EPYC).", "HSE06 bands of the undoped cell in VASP (72 atoms): 7,641 s on 32 vCPUs (Intel Xeon)."]}